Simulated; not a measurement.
{"formula": "CaZrO3", "space_group": "Pbam", "property": "orbital make-up of the electronic states", "method": {"name": "r²SCAN, with Löwdin's projections of the states", "program": "our DFT code", "known_error": "In our tests on 61 crystals, our DFT code and VASP agreed within 0.05 eV on a centre and 1 point on a share nine times in ten, but another choice of orbitals often changes a share by 10 to 60% of itself, and typically moves a centre by 0.1 eV, or by 0.3 for an early metal's d and 0.7 for a metal's p."}, "notes": ["Our DFT code projects the states on free atoms' orbitals, made orthogonal by Löwdin's method, and our own script averages over energy, so counts and shares are approximate.", "A shell's centre is the mean energy of the middle 80% of its filled states, over all its element's atoms, and its marks are the means around their 10% and 90% points. Its count includes its share of the bonds, so a formally empty shell has one too.", "What a shell has below the lowest energy that is counted, as in the 2s bands of N, O and F, is left out, so its count can be short.", "Energies are from the valence-band top, and states are counted down to −12 eV. A shell may have gaps between its marks, so its centre is a mean and needn't be a level. Weight in a distant band can pull a mark far out, and the centre too.", "The shares of the highest filled and the lowest empty state are means over any states that are degenerate with them. Those within 0.3 eV can differ, since a flatter band nearby can outweigh that state.", "The rest of the states lies in shells that aren't named, such as most elements' outer s, or in no orbital, as between the atoms. Most metals' empty p shells aren't projected on, so their neighbours' counts and shares take in part of that weight.", "The empty d shell of Ca is projected on for the shares, and not for the counts.", "The d shell of Ca is wide enough to take in part of the neighbours' states, so its weight in the filled states can be too high.", "The remaining notes are on the crystal's structure and ground state.", "The gap in r²SCAN is typically 20 to 30% too narrow, by our tests."], "structure": {"cell": {"a": 5.755, "b": 11.332, "c": 8.026}, "sites": [["Ca", "4g", 0.2119, 0.1371, 0], ["Ca", "4h", 0.2447, 0.1119, 0.5], ["Zr", "8i", 0.2421, 0.3746, 0.2502], ["O", "4e", 0, 0, 0.3108], ["O", "4f", 0, 0.5, 0.32], ["O", "4g", 0.2316, 0.932, 0], ["O", "4h", 0.2462, 0.8166, 0.5], ["O", "8i", 0.0233, 0.7413, 0.1851]], "relaxed_in": "r²SCAN", "starting_structure": "a calculated one from the Alexandria database"}, "values": {"filled_shells": {"Zr 4d": {"electrons_per_atom": 1.8, "centre_eV": -2.67, "lower_mark_eV": -3.6, "upper_mark_eV": -1.2}, "O 2p": {"electrons_per_atom": 5.1, "centre_eV": -1.58, "lower_mark_eV": -3.2, "upper_mark_eV": -0.3}}, "shares_within_0.3_eV_of_the_valence_band_top_percent": {"O 2p": 95, "Ca 3d": 2, "Zr 4d": 1, "the rest": 2}, "shares_within_0.3_eV_of_the_conduction_band_bottom_percent": {"Zr 4d": 83, "Ca 3d": 9, "O 2p": 4, "the rest": 3}, "shares_of_the_highest_filled_state_percent": {"O 2p": 97, "the rest": 2}, "shares_of_the_lowest_empty_state_percent": {"Zr 4d": 82, "Ca 3d": 11, "O 2p": 3, "the rest": 4}}, "ground_state": {"method": "r²SCAN", "program": "our DFT code", "energy_above_hull_meV_per_atom": 27, "magnetic_order": "none"}, "notes_on_the_results": {"notes": ["The remaining notes are on the crystal's structure and ground state.", "The crystal lies 27 meV per atom above another structure of this formula, a measured one (COD 1532747) in space group Pnma."]}, "run_times": {"this_property": ["Our DFT code, r²SCAN single point with density of states, 2 runs (40 atoms, 45 k-points, 350-point k-mesh for the density of states): 79 to 86 s each on 16 vCPUs (Intel Xeon).", "Of these, the runs added for the analysis of the shells (methods run: r²SCAN) used 23 vCPU-minutes.", "Of these, the runs added for the analysis of the band edges (methods run: r²SCAN) used 21 vCPU-minutes.", "A calculation may also rest on runs that weren't added for it."]}}